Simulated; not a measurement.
{"formula": "Mg3ZnTe4", "space_group": "P-43m", "property": "Seebeck coefficient against doping and temperature", "of": {"carriers": "holes"}, "method": {"name": "Boltzmann equation at a constant relaxation time, on r²SCAN's bands with spin–orbit coupling and without rVV10", "program": "The DFT code and BoltzTraP2 26.3.1"}, "notes": ["BoltzTraP2 interpolated the bands from 72 k-points that symmetry leaves distinct, and misses further points near the edges by about 1 meV.", "Each mass is that of one parabolic band with as many holes and the same conductivity or Seebeck coefficient.", "While one sign of carrier conducts, the coefficient depends on how the relaxation time changes with energy, and not on its length. The second set of values has scattering in proportion to the density of states, which in doped crystals missed measurements by more, nearly always falling short, and sometimes had the wrong sign.", "The highest power factor is sought among the dopings of 10¹⁷ to 10²¹ per cm³ that give the coefficient the carriers' own sign, and leave the Fermi level within 0.5 eV of the gap.", "Doping only moves the Fermi level in the static crystal's bands, which is crude at 10²¹ per cm³. Phonon drag and polarons are left out, and whether the crystal can be so doped or so heated isn't calculated.", "The remaining notes are on the crystal's structure and ground state.", "The gap in r²SCAN+rVV10 is typically 20 to 30% too narrow, by our tests.", "With spin–orbit coupling a gap in r²SCAN+rVV10 is usually too narrow, so it needn't be nearer the real one than the gap without."], "caution": "Some of these results are doubtful; see the notes after them.", "structure": {"cell": {"a": 6.352}, "sites": [["Mg", "3c", 0, 0.5, 0.5], ["Zn", "1a", 0, 0, 0], ["Te", "4e", 0.2421, 0.2421, 0.2421]], "relaxed_in": "r²SCAN+rVV10", "starting_structure": "a calculated one from the Alexandria database"}, "values": {"net_doping_per_cm3": [1e+18, 1e+19, 1e+20, 1e+21], "seebeck_coefficient_microvolt_per_K": {"300 K": [529, 333, 153, 46], "600 K": [626, 428, 237, 90], "900 K": [685, 487, 293, 127]}, "seebeck_coefficient_with_scattering_by_density_of_states_microvolt_per_K": {"300 K": [474, 279, 108, 19], "600 K": [566, 369, 181, 44], "900 K": [620, 423, 230, 70]}, "conductivity_over_relaxation_time_1e18_per_ohm_m_s": {"300 K": [0.033, 0.33, 3.2, 27], "600 K": [0.031, 0.31, 3.0, 27], "900 K": [0.029, 0.29, 2.8, 26]}, "fermi_level_below_the_valence_band_top_eV": {"300 K": [-0.09, -0.03, 0.05, 0.24], "600 K": [-0.25, -0.13, 0.01, 0.23], "900 K": [-0.42, -0.24, -0.05, 0.2]}, "conductivity_mass_in_electron_masses": {"300 K": [0.85, 0.85, 0.87, 1.0], "600 K": [0.91, 0.91, 0.93, 1.1], "900 K": [0.98, 0.98, 0.99, 1.1]}, "seebeck_mass_in_electron_masses": {"300 K": [1.3, 1.3, 1.4, 1.5], "600 K": [1.4, 1.4, 1.4, 1.6], "900 K": [1.5, 1.5, 1.5, 1.6]}, "highest_power_factor_over_relaxation_time_1e10_W_per_m_K2_s": {"300 K": 7.7, "600 K": 22, "900 K": 41}, "doping_at_that_power_factor_per_cm3": {"300 K": 1e+20, "600 K": 5e+20, "900 K": 9e+20}, "seebeck_coefficient_at_that_power_factor_microvolt_per_K": {"300 K": 130, "600 K": 123, "900 K": 131}, "gap_of_these_bands_eV": 2.18}, "ground_state": {"method": "r²SCAN+rVV10", "program": "dft", "energy_above_hull_meV_per_atom": 15, "magnetic_order": "none"}, "notes_on_the_results": {"notes": ["The bands have a gap of 2.18 eV, against a gap of 2.44 eV without spin–orbit coupling.", "Within 0.3 eV of their top, the valence bands have maxima at Γ (one valley, shared by 2 bands)."], "on_the_method": {"known_error": "In our only tests with gaps over 1 eV in r²SCAN, on three oxides and TiCoSb, whose gaps reach 2.2 eV, it fell short of all 14 measured coefficients, typically by a third."}}, "run_times": {"this_property": ["r²SCAN single point, 2 runs (8 atoms): 8 s (32 k-points) and 9 s (256 k-points) on 4 vCPUs.", "r²SCAN single point with band energies, 2 runs (8 atoms, 32 k-points): 8 s (bands at 19 k-points) and 8 s (bands at 4 k-points) on 4 vCPUs.", "r²SCAN+SOC single point with band energies, 3 runs (8 atoms, 32 k-points): from 14 s (bands at 22 k-points) to 26 s (bands at 59 k-points) on 16 vCPUs (AMD EPYC), summing to 55 s.", "BoltzTraP2, band interpolation and Boltzmann transport (8 atoms, 26 bands, 72 irreducible k-points): 8 s on 4 vCPUs (AMD EPYC).", "BoltzTraP2, band interpolation and search for valleys (8 atoms, 26 bands, 72 irreducible k-points): 3 s on 4 vCPUs (AMD EPYC).", "Together these used 18 vCPU-minutes."]}}